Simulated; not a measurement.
{"formula": "Ag2TaV2Se6", "space_group": "C2/m", "property": "band gap", "method": {"name": "HSE06, without phonons or spin–orbit coupling, but for the values that name the coupling", "program": "dft", "known_error": "In our tests on 44 magnetic insulators of 3d metals, HSE06 missed the measured gap, mostly an edge of absorption, by 0.7 eV on average, and was usually too wide."}, "notes": ["Whether the gap is direct is judged in the zone of the magnetic cell, which is twice as large as the crystal's primitive cell and folds its bands.", "HSE06 can open a false gap in a magnetic chalcogenide, pnictide or intermetallic compound of V, Cr, Fe, Co or Ni that is really a metal, or make a real gap far too wide: in one of our tests three times the measured one.", "That is with the moments along c, and is only an estimate, since a magnet's band edges may be other states in the two methods.", "The remaining notes are on the crystal's structure and ground state.", "r²SCAN can choose the wrong magnetic order, or give one to a crystal that really has none."], "caution": "The crystal's structure or ground state is in some doubt; see the notes after the results.", "values": {"band_gap_eV": 0.78, "gap_type": "indirect", "least_direct_gap_eV": 0.9, "band_gap_with_spin_orbit_eV": 0.73}, "structure": {"cell": {"a": 6.397, "b": 10.931, "c": 6.726, "beta": 87.66}, "sites": [["Ag", "4g", 0, 0.331, 0], ["Ta", "2c", 0, 0, 0.5], ["V", "4h", 0, 0.3474, 0.5], ["Se", "4i", 0.316, 0, 0.734], ["Se", "8j", 0.1701, 0.167, 0.2808]], "relaxed_in": "r²SCAN", "starting_structure": "a calculated one from the Alexandria database"}, "ground_state": {"method": "r²SCAN", "program": "dft", "energy_above_hull_meV_per_atom": 62, "band_gap_eV": 0.38, "band_gap_with_spin_orbit_eV": 0.33, "magnetic_order": "antiferromagnetic"}, "notes_on_the_results": {"notes": ["The gap with spin–orbit coupling is HSE06's, less the 0.05 eV that the coupling takes from the gap in r²SCAN on this structure.", "The remaining notes are on the crystal's structure and ground state.", "The crystal's relaxation moved far from the starting structure.", "In its magnetic order, a distortion strains the crystal by up to 0.3% and shifts atoms by up to 0.02 Å, which is averaged out in the structure that is given."]}, "run_times": {"this_property": ["HSE06 single point with band energies, 2 runs (22 atoms, 18 k-points, bands at 12 k-points, spin-polarised): 2.0 to 7.5 min each on 32 vCPUs (Intel Xeon).", "PBEsol+U single point, 2 runs (22 atoms, 8 k-points, spin-polarised): 31 to 56 s each on 4 vCPUs (Intel Xeon).", "PBEsol+U search for the lowest filling of the orbitals (22 atoms, 8 k-points, spin-polarised, light settings): 19 min on 4 vCPUs (Intel Xeon).", "Together these used 6.4 vCPU-hours."]}}